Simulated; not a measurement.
{"subject": "Diffusion of one P adatom on bare wurtzite ZnO(10-10)", "series": ["Adatoms on bare wurtzite ZnO(10-10), in which the adatom changes", "P adatoms on bare faces of compounds and semiconductors, in which the substrate changes"], "substrate": "The cell has Zn₆₄O₆₄ and one adatom, in 12.90 × 10.39 Å at 90°, and is 24.8 Å high. The slab was cut from the bulk crystal, with 4 bilayers, of which the lowest 2 are held. Its back is bare. Its lattice constants are r²SCAN+rVV10's. The clean slab was relaxed in each semilocal method, also from one random shake, which found nothing lower by over 0.02 eV.", "method": {"r²SCAN+rVV10": "Plane-wave PAW in the DFT code, with a cutoff of 570 eV (the middle of a smooth one), 2 × 2 k-points shifted off Γ, Gaussian smearing of 0.01 eV extrapolated to zero, and a dipole correction. Spin is collinear, with a free moment. Each site and saddle is converged to 0.03 eV/Å on DFT's own forces, and each saddle's DFT curvature along its path is negative or nearly zero, unless a doubt says otherwise. Forces had an SCF tolerance of 1e-6 eV an atom, which is looser than the default. Each energy had the default, and the program's search for lower electronic states.", "rev-vdW-DF2": "Converged in the same way in the same cell, with a cutoff of 510 eV. r²SCAN+rVV10's points didn't give its barriers, so it had a search of its own, from those paths.", "PBEsol": "Converged in the same way in the same cell, with a cutoff of 510 eV. r²SCAN+rVV10's points didn't give its barriers, so it had a search of its own, from those paths.", "HSE06+D3(BJ)": "Single points on r²SCAN+rVV10's structures, at 510 eV, with the search for lower electronic states. D3 has its published weights, under which its coefficients can jump along a path, so the barriers are HSE06's without it. Only each route's highest saddle was repeated.", "search": "The learned potential PET-MAD-S v1.6.0 and then PET-OMat-S v1.0.0, corrected to this case's 158 r²SCAN+rVV10 points, proposed the structures. From 18 unlike places it found 8 sites and traced 23 paths between sites. Exchange with the surface's atoms isn't covered. Every energy here is DFT's, but which sites a saddle joins, and the stability of each point in other directions, rest on that corrected potential. Further rounds let routes stop at minima beneath the surface that lie above the lowest site, but DFT converged no lower route, so the sites and routes are the earlier rounds'.", "left_out": "The energies have no zero-point or thermal part, and no spin–orbit coupling. The cell is neutral, and the surface has no defects but those named."}, "known_errors": ["Against 87 measured barriers on flat faces, mostly of metals, r²SCAN+rVV10's median error is 26% (0.08 eV), more often too high than too low, which misses our mark of 20%. Between cases that share an adatom or a substrate and differ by over 0.1 eV, it has the right order in 169 of 186 pairs, with a mean error of 47% of the mean difference. The measurements have errors too, and those of different laboratories sometimes differ severalfold. Only 9 of them aren't on metals (Ge(001), Si(001), TiO2(110), graphene), and there the median error is 31% (0.09 eV), or 26% in PBEsol.", "Against 26 measured adsorption energies of metal atoms, nearly all on metals, r²SCAN+rVV10's median error is 26% (0.53 eV; always guessing the measured median gives 15%), and it binds too strongly in 21. That misses our mark of 10%.", "A harder search from other starts, begun on another potential, was made for 19 random cases of this sort (4 slower ones, on the less symmetric faces above all, had not ended, and may do worse). It changed 1 of 18 barriers by over 0.03 eV (+0.12 eV), and 3 more had a value in only one of the searches. Rearranged structures are only met by chance, and it met one over 0.1 eV below the usual search's lowest in 4 of those cases. In one its lowest site was 0.1 eV (3%) lower.", "Thicker or wider slabs of this sort weren't tried with an adatom."], "meanings": "An adsorption energy is from the clean slab and the free atom, and is negative where the atom binds. A barrier for hopping is the highest saddle on the lowest route that was found from the adatom's lowest site to a copy of it, less that site's energy. A structure counts as rearranged, and not as a site, if an atom of the slab has left its place, or if the adatom lies over 2 Å below where it would touch the slab from above (by covalent radii).", "doubts": ["Some of these results are doubtful; see the notes after them."], "energies_eV": {"barrier for hopping, in the easiest direction": {"r²SCAN+rVV10": 0.951, "rev-vdW-DF2": 0.735, "PBEsol": 0.773, "HSE06": 1.094}, "barrier for hopping, in any other direction": {"rev-vdW-DF2": 1.93, "PBEsol": 1.874}, "adsorption energy": {"r²SCAN+rVV10": -2.385, "rev-vdW-DF2": -2.654, "PBEsol": -2.822, "HSE06+D3(BJ)": -2.463}}, "not_found": ["r²SCAN+rVV10 has no barrier for hopping in any other direction, as it didn't converge on a saddle at the top of the path."], "agreement_between_methods": ["The barrier for hopping spans 0.359 eV among these 4 methods, or 40% of their mean size.", "The adsorption energy spans 0.437 eV among these 4 methods, or 17% of their mean size.", "They agree on the sign of each energy that more than one of them gives."], "rates_per_second": {"about": "At 25, 100, 250 and 400 °C, for crossing one copy of that saddle from the site that its barrier counts from, by transition-state theory with no tunnelling or recrossing. The prefactors haven't been checked against measurements, and an error of 0.1 eV in a barrier changes a rate 49-fold at 25 °C and 5.6-fold at 400 °C.", "hopping, in the easiest direction": {"prefactor": "6.2e12, 7.8e12, 1.1e13, 1.4e13 (assumed to be kT/h, so these rates may be tenfold off or more)", "r²SCAN+rVV10": "5.2e-4, 1.1e0, 7.5e3, 1.1e6", "rev-vdW-DF2": "2.3e0, 9.2e2, 9.1e5, 4.4e7", "PBEsol": "5.3e-1, 2.8e2, 3.9e5, 2.3e7", "HSE06": "2.0e-6, 1.3e-2, 3.2e2, 9.0e4", "fastest_over_slowest": "1.2e6, 7.1e4, 2.9e3, 4.9e2"}, "hopping, in any other direction": {"prefactor": "6.2e12, 7.8e12, 1.1e13, 1.4e13 (assumed to be kT/h, so these rates may be tenfold off or more)", "rev-vdW-DF2": "1.5e-20, 6.7e-14, 2.8e-6, 5.0e-2", "PBEsol": "1.3e-19, 3.8e-13, 9.6e-6, 1.3e-1", "fastest_over_slowest": "8.8, 5.7, 3.5, 2.6"}}, "routes_in_r²SCAN+rVV10": {"barrier for hopping, in the easiest direction": "The route runs along [1-210]. On the corrected potential the route has 5 moves, of 0.2, 0.9, 1.7, 0.9 and 0.2 Å, and advances by (-3.2, 0.0) Å. A move of under 0.3 Å is the surface's own rearrangement, such as a dimer's flip."}, "sites_and_saddles_in_r²SCAN+rVV10": {"lowest site": {"nearest_neighbours_A": "1 O at 1.67, 1 Zn at 2.32", "height_over_the_clean_slab's_outermost_atom_A": 1.52, "most_displaced_atom_of_the_slab": "Zn, by 1.09 Å, with its neighbours 2 O at 2.03, 1 O at 2.25, 1 P at 2.32, 2 Zn at 2.83 Å", "adatom's_Bader_charge_e": 0.51, "adatom's_Hirshfeld_moment_muB": 0.76, "cell's_moment_muB": 1.0, "highest_filled_and_lowest_empty_level_at_the_sampled_k_points_from_the_vacuum_eV": {"r²SCAN+rVV10": [-5.11, -4.42], "HSE06+D3(BJ)": [-5.37, -4.01]}, "atoms_around_the_adatom_A": "P 0.00 0.00 0.00; O 0.00 0.95 -1.37; Zn 0.00 -1.94 -1.27; Zn -1.62 1.41 -2.36; Zn 1.62 1.41 -2.36; O 1.61 -1.88 -2.50; O -1.61 -1.88 -2.50; O 3.21 0.81 -1.53; O -3.21 0.81 -1.53; Zn 3.15 -1.02 -1.81; Zn -3.15 -1.02 -1.81"}, "saddle of the hop in the easiest direction": {"energy_over_the_lowest_site_eV": 0.951, "nearest_neighbours_A": "2 O at 1.73, 2 Zn at 2.59, 1 Zn at 2.69", "height_over_the_clean_slab's_outermost_atom_A": 1.18, "most_displaced_atom_of_the_slab": "Zn, by 0.50 Å", "adatom's_Bader_charge_e": 1.06, "adatom's_Hirshfeld_moment_muB": 0.05, "cell's_moment_muB": 0.99, "highest_filled_and_lowest_empty_level_at_the_sampled_k_points_from_the_vacuum_eV": {"HSE06+D3(BJ)": [-3.77, -3.63]}, "adatom's_rough_share_of_the_motion_along_the_path": 0.3, "atoms_around_the_adatom_A": "P 0.00 0.00 0.00; O 1.29 0.29 -1.12; O -1.29 0.29 -1.12; Zn 1.43 -1.78 -1.21; Zn -1.43 -1.78 -1.22; Zn 0.00 1.08 -2.47; O 0.00 -2.36 -2.36; O 0.00 2.96 -2.16; Zn 3.22 0.88 -1.97; Zn -3.22 0.88 -1.96; O 0.00 0.25 -4.14"}, "other site 1": {"energy_over_the_lowest_site_eV": 0.239, "nearest_neighbours_A": "1 O at 1.68, 1 O at 1.71, 1 Zn at 2.33", "height_over_the_clean_slab's_outermost_atom_A": 1.32, "most_displaced_atom_of_the_slab": "O, by 1.11 Å, with its neighbours 1 P at 1.71, 1 Zn at 1.93, 1 Zn at 2.02 Å", "adatom's_Bader_charge_e": 1.28, "adatom's_Hirshfeld_moment_muB": 0.02, "cell's_moment_muB": 0.99, "atoms_around_the_adatom_A": "P 0.00 0.00 0.00; O 0.73 1.04 -1.10; O -1.53 0.00 -0.76; Zn 0.83 -1.83 -1.18; Zn -0.88 1.03 -2.37; Zn -2.27 -1.61 -1.55; Zn 2.45 0.93 -2.13; O -0.71 -2.37 -2.33; O -0.94 2.94 -2.33; Zn 0.77 3.50 -1.57; O 2.36 -2.36 -2.22; O 3.98 0.24 -1.26; O -0.83 0.26 -4.10"}}, "in_the_other_searches": {"rev-vdW-DF2": {"lowest site": {"nearest_neighbours_A": "1 O at 1.69, 1 O at 1.72, 1 Zn at 2.35", "size_of_the_adatom's_moment_muB": 0.02}, "saddle of the easiest hop": {"nearest_neighbours_A": "2 O at 1.72, 2 Zn at 2.61, 1 Zn at 2.72", "size_of_the_adatom's_moment_muB": 0.07}}, "PBEsol": {"lowest site": {"nearest_neighbours_A": "1 O at 1.68, 1 O at 1.71, 1 Zn at 2.32", "size_of_the_adatom's_moment_muB": 0.02}, "saddle of the easiest hop": {"nearest_neighbours_A": "2 O at 1.73, 2 Zn at 2.57, 1 Zn at 2.70", "size_of_the_adatom's_moment_muB": 0.06}}}, "clean_surface": {"band_edges_on_a_Γ_centred_2x2_mesh_from_the_vacuum_eV": {"r²SCAN+rVV10": [-5.91, -4.65], "HSE06+D3(BJ)": [-6.7, -4.17]}, "the_same_at_the_k_points_of_the_adatom's_runs,_which_can_miss_the_edges": {"r²SCAN+rVV10": [-6.07, -4.2], "HSE06+D3(BJ)": [-6.86, -3.74]}}, "free_atom": {"moment_muB": {"r²SCAN+rVV10": 3.0, "rev-vdW-DF2": 3.0, "PBEsol": 3.0, "HSE06+D3(BJ)": 3.0}}, "notes_on_the_results": {"doubts": ["The search in r²SCAN+rVV10 ended with a site or path that DFT hadn't converged and that might change a barrier.", "In r²SCAN+rVV10 the saddle of the hop in the easiest direction and other site 1 have partly filled or nearly touching levels, so the energy and moment there may depend on the cell and the k-mesh, and no polaron was sought.", "For the saddle of the hop in the easiest direction, the program warned in HSE06+D3(BJ) that the gap may close between the k-points."]}, "run_times": ["r²SCAN+rVV10 relaxation of a clean slab (128 atoms): 177 s on 16 vCPUs (AMD EPYC).", "search for sites and paths on the learned potential PET-MAD-S v1.6.0 (129 atoms): 324 s on 16 vCPUs (Intel Xeon).", "r²SCAN+rVV10 single points that steer the search in the DFT code, 18 runs (129 atoms): 18 to 36 s each on one H100.", "search for sites and paths on the learned potential PET-OMat-S v1.0.0, corrected to the DFT points so far, 33 runs (129 atoms): 361 to 1,940 s each on 16 vCPUs (AMD EPYC, Intel Xeon).", "r²SCAN+rVV10 points that settle a minimum, and its search for lower states, in the DFT code, 5 runs (129 atoms): 43 to 64 s each on one H100.", "r²SCAN+rVV10 points that settle a saddle, and its search for lower states, in the DFT code, 20 runs (129 atoms): 43 to 150 s each on one H100.", "r²SCAN+rVV10 single point of a clean slab, with the search for lower states, in the DFT code (128 atoms): 124 s on 16 vCPUs (AMD EPYC).", "r²SCAN+rVV10 states of a free atom in the DFT code (1 atoms): 82 s on 8 vCPUs (Intel Xeon).", "r²SCAN+rVV10 single point of a clean slab, for its band edges, in the DFT code (128 atoms): 7 s on one H200.", "rev-vdW-DF2 relaxation of a clean slab, 2 runs (128 atoms): 33 to 136 s each on 16 vCPUs (AMD EPYC).", "rev-vdW-DF2 single point of a clean slab, with the search for lower states, in the DFT code (128 atoms): 88 s on 16 vCPUs (AMD EPYC).", "rev-vdW-DF2 states of a free atom in the DFT code (1 atoms): 55 s on 8 vCPUs (AMD EPYC 9755).", "rev-vdW-DF2 points that settle a minimum, and its search for lower states, in the DFT code, 4 runs (129 atoms): 37 to 52 s each on one H100.", "rev-vdW-DF2 points that settle a saddle, and its search for lower states, in the DFT code, 16 runs (129 atoms): 40 to 142 s each on one H100.", "rev-vdW-DF2 single points that steer the search in the DFT code, 18 runs (129 atoms): 12 to 34 s each on one H100.", "PBEsol relaxation of a clean slab, 2 runs (128 atoms): 18 to 107 s each on 16 vCPUs (AMD EPYC).", "PBEsol single point of a clean slab, with the search for lower states, in the DFT code (128 atoms): 101 s on 16 vCPUs (AMD EPYC).", "PBEsol states of a free atom in the DFT code (1 atoms): 15 s on 8 vCPUs (AMD EPYC).", "PBEsol points that settle a minimum, and its search for lower states, in the DFT code, 3 runs (129 atoms): 35 to 83 s each on one H100.", "PBEsol points that settle a saddle, and its search for lower states, in the DFT code, 4 runs (129 atoms): 47 to 105 s each on one H100.", "PBEsol single points that steer the search in the DFT code, 16 runs (129 atoms): 13 to 41 s each on one H100.", "HSE06+D3(BJ) single point of a clean slab, with the search for lower states, in the DFT code (128 atoms): 51 s on one H200.", "HSE06+D3(BJ) states of a free atom in the DFT code (1 atoms): 77 s on 8 vCPUs (Intel Xeon).", "HSE06+D3(BJ) single point of a clean slab, for its band edges, in the DFT code (128 atoms): 11 s on one H200.", "HSE06+D3(BJ) single points, with the search for lower states, in the DFT code (129 atoms): 97 s on one H100."]}